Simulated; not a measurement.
{"fragment": "SiHCl3", "formula": "SiHCl3", "covered_by": "O*, 9 in the cell, or 7.7 a nm²", "face": "CoSi(100)", "about": "Part of a network of reactions for the thermal atomic layer deposition of CoSi on itself. The slab was cut from the crystal at rev-vdW-DF2's lattice (a = 4.419 Å), and is 7.5 Å thick, with its lowest 50% of atoms held and Co and Si outermost. In rev-vdW-DF2 it had the lowest surface energy, by only 1 to 3%, of 29 endings of 6 low-index faces that aren't polar, each in its smallest cell, at chemical potentials midway between those of the film's equilibria with its two neighbouring solids. In rev-vdW-DF2's tests of this slab with Cl, CO and an adatom, a finer k-mesh than the energies' moved an energy of adsorption by up to 0.008 eV (0.5%), a wider cell (where the site was the same) by 0.005 eV (0.3%), and more held layers by 0.01 eV (0.7%), where the percentages are of those energies' mean size. The clean slab has no moment in rev-vdW-DF2, but r²SCAN+rVV10 has a magnetic state that is 20 meV an atom lower, which isn't used.", "method": "Plane-wave PAW DFT in our DFT code. rev-vdW-DF2 made the structures and vibrations, from starts that learned potentials proposed, and r²SCAN+rVV10, optB88-vdW and RPBE are single points on those structures. optB88-vdW is close kin to rev-vdW-DF2, so their agreement shows little. RPBE has no dispersion, so it binds large fragments too weakly, to the slab and to each other. A star marks what is adsorbed. Energies are electronic, with no zero-point energy unless they say so. PET-MAD ran with D3 dispersion. The slab is Co48Si48, with its lowest 48 atoms held, in a cell of 1.17 nm² by 27.5 Å, with a dipole correction. Its k-mesh is 2×2 shifted for structures and 3×3 for energies, which are extrapolated from a Gaussian smearing of 0.2 eV. Each energy had a search for lower electronic states. rev-vdW-DF2's also tested for a magnet, and the other methods have spin only where it found one. In a bond or a structure the slab's atoms are marked (s) and the layer's (l), and z is from the slab's highest atom under the layer alone. Atoms count as bonded within 1.22 times the sum of their covalent radii plus 0.1 Å, and hollows of different stacking aren't told apart. Wavenumbers are with the slab held still, so by the reduced mass the stretch of a bond to one of its atoms is too low, by up to about half where that atom is much the lighter. The layer is held still too, so the stretch of a heavy atom's bond to one of its light atoms can be several times too low. The layer's copies are spectators, and whatever the equation names is added to them. Every structure has that same count, which stay whole on the slab but are arranged anew, and its energy is taken against the layer alone, as its own search arranged it, which needn't be the lowest way. What is added can squeeze the spectators into the rest of a small cell, which can cost more than on a wide face at this coverage. Only a metal atom that is added, bare or in a complex, may bond to spectators, and not if one of its ligands is their like. Any other bond to one counts as another species, and so as another step. Whether such a layer would form, or last at a process's temperature, isn't tested here.", "the_layer_alone_in_rev-vdW-DF2": {"copies_by_their_bonds": {"O to 1 Co and 2 Si": 6, "O to 2 Co and 1 Si": 2, "O to 1 Co and 1 Si": 1}}, "known_errors": ["Against 9 binding energies of H, O and small molecules on Ru, Rh and Ir, derived from measurements, the mean absolute error was 0.33 eV (29% of the mean size) in rev-vdW-DF2, 0.49 (43%) in r²SCAN+rVV10, 0.33 (29%) in optB88-vdW and 0.29 (25%) in RPBE. In rev-vdW-DF2, all of them were too strong. RPBE's error is mostly that of NH₃ and two alkanes, which it binds too weakly or not at all. In rev-vdW-DF2, 7 differences between them of over 0.2 eV (0.61 on average) were 25% off, and 100% had the right sign. So rev-vdW-DF2 missed our pass mark (0.2 eV and 25%, with differences under 50% off and 85% right in sign). Trends between faces are barely tested. No measured case had a halogen, a precursor or a large ligand, or was on Mo or a compound.", "That check is of clean faces. Among spectators only two values were checked, water's binding among O on Ru and CO's barrier to burning among O on Rh (with 0.44 of a layer, against the measured 0.5), and the mean absolute error was 0.18 eV (20% of the mean size) in rev-vdW-DF2, 0.33 (37%) in r²SCAN+rVV10, 0.18 (21%) in optB88-vdW and 0.27 (30%) in RPBE. These are too few for a pass.", "A lower arrangement may exist. A fragment that is no step's reactant has seldom had such a start.", "Of 161 random states and tops on covered faces, a search twice as long from another seed found one lower by over 0.1 eV for 29 (18%), by 1.12 eV at most, and only a higher one for 25. It found one for 1 of the 2 that had none.", "In 14 random cases with no spin in the narrower cells, VASP's r²SCAN+rVV10 gave the saddles' heights over their two ends within 0.008 eV of this program's on average (1.0% of their mean size), and 0.04 eV at worst."], "search": "The learned potential PET-MAD relaxed 56 starts, and then 48 changes to the lowest. The starts brought the free molecule down onto the layer or into a hole in it, or took its poses from the clean face, so a lower form may lie behind a barrier. Some were set aside, as it broke up (13 starts); it bonded to a spectator (3 starts). Another learned potential relaxed the lowest again. DFT relaxed 6 of the proposed structures.", "reaction": "SiHCl3(g) → SiHCl3*", "its_energy_eV": {"covered": {"rev-vdW-DF2": -0.85, "r²SCAN+rVV10": -0.99, "optB88-vdW": -0.92, "RPBE": 0.14, "range": "1.13 eV, 156% of their mean size (0.14 eV without RPBE)", "signs": "differ, but only by RPBE's"}, "clean": {"r²SCAN+rVV10": -1.27, "optB88-vdW": -1.19, "RPBE": 0.01}}, "rise_from_the_clean_face_eV": {"r²SCAN+rVV10": 0.27, "optB88-vdW": 0.27, "RPBE": 0.14, "signs": "agree"}, "in_rev-vdW-DF2": {"bonded": "Cl to 1 Co", "bonded_on_the_clean_face": "Si to 1 Co; Cl to 1 Co (×2)", "bonds_to_the_slab_Å": {"Cl4–Co(s)": [2.35]}, "own_bonds_Å": {"Cl1–Si2": 2.03, "Si2–H3": 1.48, "Si2–Cl4": 2.11, "Si2–Cl5": 2.04}, "bader_charge_e": 0.08, "bader_charges_e": {"Cl1": -0.71, "Si2": 2.77, "H3": -0.59, "Cl4": -0.66, "Cl5": -0.72}, "work_function_eV": {"the_layer_alone": 5.64, "with_it": 5.15}, "moment_of_the_cell_μB": {"the_layer_alone": 0.58, "with_it": 0.51}, "wavenumbers_cm-1": "20 30 37 63 79 116 170 190 239 440 526 587 747 753 2239", "sum_of_the_atoms_moments_without_their_signs_μB": {"about": "Some moments are opposed, so a change in the cell's moment may be one of their order.", "the_layer_alone": 3.1, "with_it": 3.0}, "to_the_nearest_spectators_Å": ["H3–O(l) 2.70", "Cl4–O(l) 3.07", "Cl4–O(l) 3.50"], "structure_Å": "Cl1 0.00 0.00 4.76; Si2 0.35 -0.74 2.91; H3 -0.83 -0.64 2.03; Cl4 1.89 0.45 2.09; Cl5 1.05 -2.65 3.00; Co(s) 1.82 0.15 -0.25; O(l) -3.04 -0.77 0.48; O(l) 2.50 2.84 0.26; O(l) 4.82 1.90 0.84"}, "notes": ["SiHCl3* is bound differently on the clean face (Si to 1 Co; Cl to 1 Co (×2)), so the two faces' values are of unlike states."], "doubts": ["Some of these results are doubtful; see the notes after them."], "notes_on_the_results": {"doubts": ["SiHCl3*, with the layer, moves an atom of the slab by about 1.79 Å, so it doesn't simply lie on the face as that was cut.", "SiHCl3* has a moment, but r²SCAN+rVV10 would make the whole slab a magnet. So that method ran without spin, and its energy includes rev-vdW-DF2's change with spin, of -0.06 eV.", "In rev-vdW-DF2 1 of 6 starts of SiHCl3* didn't stay as they were. The lowest of those moved an atom of the surface by 1.9 Å, 0.57 eV above the given state.", "On PET-MAD 14 of 56 starts of SiHCl3* broke up, so it may split where it reaches the slab, as most of those starts put it in a ready hole in the layer. Its state is only the lowest that stayed whole.", "SiHCl3* on the clean face has a pose 0.54 eV lower in rev-vdW-DF2 that counts as broken, though its Si–H distance is only 1.91 Å, so its energy depends on where a bond is taken to end.", "In rev-vdW-DF2 4 of 5 starts of SiHCl3* on the clean face didn't stay as they were. The lowest of those became SiCl3* + H*, 0.54 eV below the given state, which may be short-lived.", "On PET-MAD 16 of 112 starts of SiHCl3* on the clean face broke up, so it may split as it lands. Its state is only the lowest that stayed whole.", "The layer alone has a moment, but r²SCAN+rVV10 would make the whole slab a magnet. So that method ran without spin, and its energy includes rev-vdW-DF2's change with spin, of -0.02 eV."]}, "run_times": ["a search for a fragment's layers with the learned potential PET-MAD (124 atoms): 7,190 s on 16 vCPUs (AMD EPYC).", "anneals by molecular dynamics, and relaxations with a learned potential, and not DFT (105 atoms): 126 s on one shared H100.", "relaxations with a learned potential, and not DFT, 2 runs (105 to 110 atoms): 1 to 2 s each on one shared H100.", "rev-vdW-DF2 relaxation of a slab in our DFT code, 11 runs (105 to 110 atoms): 70 to 265 s each on 16 vCPUs (AMD EPYC, Intel Xeon).", "rev-vdW-DF2 single point on a slab in our DFT code, with a search for lower electronic states, 14 runs (105 to 110 atoms): 42 to 4,434 s each on 16 vCPUs (AMD EPYC, Intel Xeon).", "a search for a fragment's poses with the learned potential PET-MAD (101 atoms): 1,091 s on 16 vCPUs (AMD EPYC).", "a search for a fragment's poses among spectators with the learned potential PET-MAD, 2 runs (110 atoms): 760 to 954 s each on 16 vCPUs (AMD EPYC).", "r²SCAN+rVV10 single point on a slab in our DFT code, with a search for lower electronic states, 5 runs (105 to 110 atoms): 166 to 619 s each on 16 vCPUs (AMD EPYC, Intel Xeon).", "optB88-vdW single point on a slab in our DFT code, with a search for lower electronic states, 5 runs (105 to 110 atoms): 405 to 914 s each on 32 vCPUs (AMD EPYC, Intel Xeon).", "RPBE single point on a slab in our DFT code, with a search for lower electronic states, 5 runs (105 to 110 atoms): 679 to 844 s each on 32 vCPUs (AMD EPYC, Intel Xeon).", "rev-vdW-DF2 force constants of an adsorbate by finite differences in our DFT code (110 atoms): 731 s on 16 vCPUs (Intel Xeon).", "rev-vdW-DF2 relaxation with a molecule's height held in our DFT code, with the learned potential PET-MAD choosing the steps (110 atoms): 154 s on 16 vCPUs (AMD EPYC)."]}